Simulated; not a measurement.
{"series": "On MnCl₂(10-14), one Mn atom takes one I after another", "what_changes": "their number", "about": "These values are gathered from the members' own records, and the series may have further members that aren't given here. A pair of members is compared in the methods that have both. The methods disagree on it if two put it in opposite orders, each by more than any stated margin, and it's otherwise too close to tell if one is within that margin. Signs are counted likewise. A percentage is null where the mean size is within the margin. Agreement between methods doesn't show that they're right.", "quantities": [{"quantity": "the energy to take up the last ligand from its acid, in eV", "methods_and_checks": ["A model of a step in thermal atomic layer etching. Materials and reagents are varied systematically, so this pair needn't be a known or workable etch. Each value is the energy of its equation's right side less the left, so a large positive one is a very unfavourable step. What isn't in square brackets is a gas. Each gas is the one written molecule, though some would condense or form dimers, as those of Al and Ga do strongly. Plane-wave PAW DFT, with no zero-point terms. Learned potentials proposed the structures, r²SCAN+rVV10 converged them, and any other method is a single point on those. RPBE has no dispersion term, so can put a state that dispersion binds, as it does a large adsorbed molecule, far too high. This sort missed our check against the temperatures at which chlorosilanes and TiCl₄ begin to etch fluoride powders, which tests only an order. Over 17 cases, the energy of an atom's whole removal from one flat face in r²SCAN+rVV10 put 28 of 38 like pairs (74%) in the measured order, where the mark was 75% and chance gives 50%. Those cases rest on seven slabs, and no other ligand or sort of surface was tested. With two or more ligands on the atom, one search alone can miss a far lower form. "], "members": [{"member": "1", "note": "[surface] + HI → [Mn with 1 I] + HCl.", "r²SCAN+rVV10": -0.08, "HSE06-D3(BJ)": -0.21, "rev-vdW-DF2": -0.08, "RPBE": 0.02, "ωB97M-V": -0.1}, {"member": "2", "note": "[Mn with 1 I] + HI → [Mn with 2 I] + HCl.", "r²SCAN+rVV10": -0.08, "HSE06-D3(BJ)": -0.24, "rev-vdW-DF2": -0.09, "RPBE": 0.03, "ωB97M-V": -0.11}], "agreement": {"margin": 0.03, "all methods but RPBE": {"on_each_member's_sign": {"agree": 2, "disagree": 0}, "on_each_pair's_order": {"agree": 0, "disagree": 0, "too_close_to_tell": 1}}, "all methods": {"on_each_member's_sign": {"agree": 0, "disagree": 0, "too_close_to_tell": 2}, "on_each_pair's_order": {"agree": 0, "disagree": 0, "too_close_to_tell": 1}}, "HSE06-D3(BJ) against r²SCAN+rVV10": {"on_each_member's_sign": {"agree": 2, "disagree": 0}, "on_each_pair's_order": {"agree": 0, "disagree": 0, "too_close_to_tell": 1}, "mean_difference": -0.145, "mean_absolute_difference_as_percent_of_the_mean_size": 181.2, "mean_absolute_difference_in_changes_between_members_as_percent_of_their_mean_size": null}, "rev-vdW-DF2 against r²SCAN+rVV10": {"on_each_member's_sign": {"agree": 2, "disagree": 0}, "on_each_pair's_order": {"agree": 0, "disagree": 0, "too_close_to_tell": 1}, "mean_difference": -0.005, "mean_absolute_difference_as_percent_of_the_mean_size": 6.2, "mean_absolute_difference_in_changes_between_members_as_percent_of_their_mean_size": null}, "ωB97M-V against r²SCAN+rVV10": {"on_each_member's_sign": {"agree": 2, "disagree": 0}, "on_each_pair's_order": {"agree": 0, "disagree": 0, "too_close_to_tell": 1}, "mean_difference": -0.025, "mean_absolute_difference_as_percent_of_the_mean_size": 31.2, "mean_absolute_difference_in_changes_between_members_as_percent_of_their_mean_size": null}, "RPBE against r²SCAN+rVV10": {"on_each_member's_sign": {"agree": 0, "disagree": 0, "too_close_to_tell": 2}, "on_each_pair's_order": {"agree": 0, "disagree": 0, "too_close_to_tell": 1}, "mean_difference": 0.105, "mean_absolute_difference_as_percent_of_the_mean_size": 131.3, "mean_absolute_difference_in_changes_between_members_as_percent_of_their_mean_size": null}}}, {"quantity": "the energy for the atom to leave with its ligands, in eV", "methods_and_checks": ["A model of a step in thermal atomic layer etching. Materials and reagents are varied systematically, so this pair needn't be a known or workable etch. Each value is the energy of its equation's right side less the left, so a large positive one is a very unfavourable step. What isn't in square brackets is a gas. Each gas is the one written molecule, though some would condense or form dimers, as those of Al and Ga do strongly. Plane-wave PAW DFT, with no zero-point terms. Learned potentials proposed the structures, r²SCAN+rVV10 converged them, and any other method is a single point on those. RPBE has no dispersion term, so can put a state that dispersion binds, as it does a large adsorbed molecule, far too high. This sort missed our check against the temperatures at which chlorosilanes and TiCl₄ begin to etch fluoride powders, which tests only an order. Over 17 cases, the energy of an atom's whole removal from one flat face in r²SCAN+rVV10 put 28 of 38 like pairs (74%) in the measured order, where the mark was 75% and chance gives 50%. Those cases rest on seven slabs, and no other ligand or sort of surface was tested. With two or more ligands on the atom, one search alone can miss a far lower form. "], "members": [{"member": "1", "note": "[Mn with 1 I] → [vacancy] + MnClI.", "r²SCAN+rVV10": 2.78, "HSE06-D3(BJ)": 3.06, "rev-vdW-DF2": 2.31, "RPBE": 0.93, "ωB97M-V": 3.05}, {"member": "2", "note": "[Mn with 2 I] → [vacancy] + MnI₂.", "r²SCAN+rVV10": 2.74, "HSE06-D3(BJ)": 3.14, "rev-vdW-DF2": 2.31, "RPBE": 0.78, "ωB97M-V": 3.03}], "agreement": {"margin": 0.03, "all methods but RPBE": {"on_each_member's_sign": {"agree": 2, "disagree": 0}, "on_each_pair's_order": {"agree": 0, "disagree": 1}}, "all methods": {"on_each_member's_sign": {"agree": 2, "disagree": 0}, "on_each_pair's_order": {"agree": 0, "disagree": 1}}, "HSE06-D3(BJ) against r²SCAN+rVV10": {"on_each_member's_sign": {"agree": 2, "disagree": 0}, "on_each_pair's_order": {"agree": 0, "disagree": 1}, "mean_difference": 0.34, "mean_absolute_difference_as_percent_of_the_mean_size": 12.3, "mean_absolute_difference_in_changes_between_members_as_percent_of_their_mean_size": 300.0}, "rev-vdW-DF2 against r²SCAN+rVV10": {"on_each_member's_sign": {"agree": 2, "disagree": 0}, "on_each_pair's_order": {"agree": 0, "disagree": 0, "too_close_to_tell": 1}, "mean_difference": -0.45, "mean_absolute_difference_as_percent_of_the_mean_size": 16.3, "mean_absolute_difference_in_changes_between_members_as_percent_of_their_mean_size": 100.0}, "ωB97M-V against r²SCAN+rVV10": {"on_each_member's_sign": {"agree": 2, "disagree": 0}, "on_each_pair's_order": {"agree": 0, "disagree": 0, "too_close_to_tell": 1}, "mean_difference": 0.28, "mean_absolute_difference_as_percent_of_the_mean_size": 10.1, "mean_absolute_difference_in_changes_between_members_as_percent_of_their_mean_size": 50.0}, "RPBE against r²SCAN+rVV10": {"on_each_member's_sign": {"agree": 2, "disagree": 0}, "on_each_pair's_order": {"agree": 1, "disagree": 0}, "mean_difference": -1.9, "mean_absolute_difference_as_percent_of_the_mean_size": 69.0, "mean_absolute_difference_in_changes_between_members_as_percent_of_their_mean_size": 275.0}}}, {"quantity": "the energy of the whole removal from this site, in eV", "methods_and_checks": ["A model of a step in thermal atomic layer etching. Materials and reagents are varied systematically, so this pair needn't be a known or workable etch. Each value is the energy of its equation's right side less the left, so a large positive one is a very unfavourable step. What isn't in square brackets is a gas. Each gas is the one written molecule, though some would condense or form dimers, as those of Al and Ga do strongly. Plane-wave PAW DFT, with no zero-point terms. Learned potentials proposed the structures, r²SCAN+rVV10 converged them, and any other method is a single point on those. RPBE has no dispersion term, so can put a state that dispersion binds, as it does a large adsorbed molecule, far too high. This sort missed our check against the temperatures at which chlorosilanes and TiCl₄ begin to etch fluoride powders, which tests only an order. Over 17 cases, the energy of an atom's whole removal from one flat face in r²SCAN+rVV10 put 28 of 38 like pairs (74%) in the measured order, where the mark was 75% and chance gives 50%. Those cases rest on seven slabs, and no other ligand or sort of surface was tested. With two or more ligands on the atom, one search alone can miss a far lower form. "], "members": [{"member": "1", "note": "[surface] + HI → [vacancy] + MnClI + HCl.", "r²SCAN+rVV10": 2.7, "HSE06-D3(BJ)": 2.85, "rev-vdW-DF2": 2.22, "RPBE": 0.96, "ωB97M-V": 2.95}, {"member": "2", "note": "[surface] + 2 HI → [vacancy] + MnI₂ + 2 HCl.", "r²SCAN+rVV10": 2.58, "HSE06-D3(BJ)": 2.69, "rev-vdW-DF2": 2.13, "RPBE": 0.84, "ωB97M-V": 2.82}], "agreement": {"margin": 0.03, "all methods but RPBE": {"on_each_member's_sign": {"agree": 2, "disagree": 0}, "on_each_pair's_order": {"agree": 1, "disagree": 0}}, "all methods": {"on_each_member's_sign": {"agree": 2, "disagree": 0}, "on_each_pair's_order": {"agree": 1, "disagree": 0}}, "HSE06-D3(BJ) against r²SCAN+rVV10": {"on_each_member's_sign": {"agree": 2, "disagree": 0}, "on_each_pair's_order": {"agree": 1, "disagree": 0}, "mean_difference": 0.13, "mean_absolute_difference_as_percent_of_the_mean_size": 4.9, "mean_absolute_difference_in_changes_between_members_as_percent_of_their_mean_size": 33.3}, "rev-vdW-DF2 against r²SCAN+rVV10": {"on_each_member's_sign": {"agree": 2, "disagree": 0}, "on_each_pair's_order": {"agree": 1, "disagree": 0}, "mean_difference": -0.465, "mean_absolute_difference_as_percent_of_the_mean_size": 17.6, "mean_absolute_difference_in_changes_between_members_as_percent_of_their_mean_size": 25.0}, "ωB97M-V against r²SCAN+rVV10": {"on_each_member's_sign": {"agree": 2, "disagree": 0}, "on_each_pair's_order": {"agree": 1, "disagree": 0}, "mean_difference": 0.245, "mean_absolute_difference_as_percent_of_the_mean_size": 9.3, "mean_absolute_difference_in_changes_between_members_as_percent_of_their_mean_size": 8.3}, "RPBE against r²SCAN+rVV10": {"on_each_member's_sign": {"agree": 2, "disagree": 0}, "on_each_pair's_order": {"agree": 1, "disagree": 0}, "mean_difference": -1.74, "mean_absolute_difference_as_percent_of_the_mean_size": 65.9, "mean_absolute_difference_in_changes_between_members_as_percent_of_their_mean_size": 0.0}}}, {"quantity": "the energy of the whole removal from the bulk crystal, in eV", "methods_and_checks": ["A model of a step in thermal atomic layer etching. Materials and reagents are varied systematically, so this pair needn't be a known or workable etch. Each value is the energy of its equation's right side less the left, so a large positive one is a very unfavourable step. What isn't in square brackets is a gas. Each gas is the one written molecule, though some would condense or form dimers, as those of Al and Ga do strongly. Plane-wave PAW DFT, with no zero-point terms. Learned potentials proposed the structures, r²SCAN+rVV10 converged them, and any other method is a single point on those. RPBE has no dispersion term, so can put a state that dispersion binds, as it does a large adsorbed molecule, far too high. This sort missed our check against the temperatures at which chlorosilanes and TiCl₄ begin to etch fluoride powders, which tests only an order. Over 17 cases, the energy of an atom's whole removal from one flat face in r²SCAN+rVV10 put 28 of 38 like pairs (74%) in the measured order, where the mark was 75% and chance gives 50%. Those cases rest on seven slabs, and no other ligand or sort of surface was tested. With two or more ligands on the atom, one search alone can miss a far lower form. "], "members": [{"member": "1", "note": "[Mn's share of the crystal] + HI → MnClI + HCl.", "r²SCAN+rVV10": 2.18, "HSE06-D3(BJ)": 2.25, "rev-vdW-DF2": 1.81, "RPBE": 0.75, "ωB97M-V": 2.33}, {"member": "2", "note": "[Mn's share of the crystal] + 2 HI → MnI₂ + 2 HCl.", "r²SCAN+rVV10": 2.06, "HSE06-D3(BJ)": 2.09, "rev-vdW-DF2": 1.72, "RPBE": 0.63, "ωB97M-V": 2.2}], "agreement": {"margin": 0.03, "all methods but RPBE": {"on_each_member's_sign": {"agree": 2, "disagree": 0}, "on_each_pair's_order": {"agree": 1, "disagree": 0}}, "all methods": {"on_each_member's_sign": {"agree": 2, "disagree": 0}, "on_each_pair's_order": {"agree": 1, "disagree": 0}}, "HSE06-D3(BJ) against r²SCAN+rVV10": {"on_each_member's_sign": {"agree": 2, "disagree": 0}, "on_each_pair's_order": {"agree": 1, "disagree": 0}, "mean_difference": 0.05, "mean_absolute_difference_as_percent_of_the_mean_size": 2.4, "mean_absolute_difference_in_changes_between_members_as_percent_of_their_mean_size": 33.3}, "rev-vdW-DF2 against r²SCAN+rVV10": {"on_each_member's_sign": {"agree": 2, "disagree": 0}, "on_each_pair's_order": {"agree": 1, "disagree": 0}, "mean_difference": -0.355, "mean_absolute_difference_as_percent_of_the_mean_size": 16.7, "mean_absolute_difference_in_changes_between_members_as_percent_of_their_mean_size": 25.0}, "ωB97M-V against r²SCAN+rVV10": {"on_each_member's_sign": {"agree": 2, "disagree": 0}, "on_each_pair's_order": {"agree": 1, "disagree": 0}, "mean_difference": 0.145, "mean_absolute_difference_as_percent_of_the_mean_size": 6.8, "mean_absolute_difference_in_changes_between_members_as_percent_of_their_mean_size": 8.3}, "RPBE against r²SCAN+rVV10": {"on_each_member's_sign": {"agree": 2, "disagree": 0}, "on_each_pair's_order": {"agree": 1, "disagree": 0}, "mean_difference": -1.43, "mean_absolute_difference_as_percent_of_the_mean_size": 67.5, "mean_absolute_difference_in_changes_between_members_as_percent_of_their_mean_size": 0.0}}}]}